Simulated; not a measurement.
{"formula": "Ag2CdGeTeSe3", "space_group": "Cm", "property": "band gap under pressure", "method": {"name": "r²SCAN+rVV10, from cells of slightly less and more volume with the shape and atoms relaxed, at 0 K", "program": "dft", "known_error": "In our tests of r²SCAN on nine mostly stiff crystals without moments, the gap's dE/d ln V was on average 1.0 eV from the measured one and its dE/dP 7 meV per GPa, though a soft crystal's error per GPa can be many times that."}, "notes": ["The remaining notes are on the crystal's structure and ground state.", "The ground state's two gaps alone don't show whether spin–orbit coupling has inverted the bands.", "r²SCAN+rVV10 puts Cu's and Ag's filled d levels too high, so such a compound's gap is typically 0.6 to 1.1 eV too narrow, and can close."], "caution": "Some of these results are doubtful; see the notes after them.", "structure": {"cell": {"a": 8.529, "b": 8.358, "c": 7.38, "beta": 124.12}, "sites": [["Ag", "4b", 0, 0.2287, 0], ["Cd", "2a", 0.4705, 0, 0.4801], ["Ge", "2a", 0.9653, 0, 0.4816], ["Te", "2a", 0.3313, 0, 0.7476], ["Se", "2a", 0.8499, 0, 0.7087], ["Se", "4b", 0.3644, 0.2721, 0.2451]], "relaxed_in": "r²SCAN+rVV10", "starting_structure": "a calculated one from the Open Quantum Materials Database"}, "values": {"gap_slope_with_pressure_meV_per_GPa": 53.9, "gap_slope_with_log_volume_eV": -2.49, "least_direct_gap_slope_with_log_volume_eV": -2.49, "hydrostatic_bulk_modulus_GPa": 46.2}, "ground_state": {"method": "r²SCAN+rVV10", "program": "dft", "energy_above_hull_meV_per_atom": 40, "band_gap_eV": 0.18, "band_gap_with_spin_orbit_eV": 0.13, "magnetic_order": "none"}, "notes_on_the_results": {"notes": ["With 1% less and more volume (steps of 0.01 in ln V), and the shape and atoms relaxed, the pressure changes by +0.46 and −0.46 GPa, which is a bulk modulus of 46.2 GPa. Each 1% of volume changes a by 0.28%, b by 0.36% and c by 0.46%, and the angles too.", "The r²SCAN+rVV10 gap changes by +26 meV when squeezed and by −24 meV when stretched, so dE/d ln V is −2.49 eV and dE/dP is 53.9 meV per GPa.", "The gap stays direct, so the least direct gap has nearly the same slope.", "Spin–orbit coupling may invert the bands, and these values, which leave it out, could then be far off."]}, "run_times": {"this_property": ["r²SCAN+rVV10 relaxation in a fixed cell, 9 runs (8 atoms, 180 k-points): from 9 s (1 step) to 39 s (6 steps) on 16 vCPUs, summing to 3.4 min.", "r²SCAN+rVV10 single point with band energies, 3 runs (8 atoms, 96 k-points, bands at 194 k-points): 18 to 36 s each on 16 vCPUs, summing to 73 s.", "Together these used 74 vCPU-minutes."]}}